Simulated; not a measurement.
{"formula": "Cs2PtF5", "space_group": "P4/mmm", "property": "band gap", "method": {"name": "HSE06, without phonons or spin–orbit coupling", "program": "dft", "known_error": "In our one test on a magnet of a 4d or 5d metal HSE06's gap was about 2 eV wider than the measured one, and in 44 magnetic insulators of 3d metals it missed by 0.7 eV on average."}, "notes": ["Whether the gap is direct is judged in the zone of the magnetic cell, which is twice as large as the crystal's primitive cell and folds its bands.", "Excitations within a partly filled d shell can absorb light far below this gap.", "HSE06 with spin–orbit coupling isn't set up here for magnets.", "Spin–orbit coupling, which is left out, may change this gap.", "The remaining notes are on the crystal's structure and ground state.", "r²SCAN can choose the wrong magnetic order, or give one to a crystal that really has none."], "caution": "The crystal's structure or ground state is in some doubt; see the notes after the results.", "structure": {"cell": {"a": 6.34, "c": 4.443}, "sites": [["Cs", "2e", 0, 0.5, 0.5], ["Pt", "1a", 0, 0, 0], ["F", "1b", 0, 0, 0.5], ["F", "4j", 0.221, 0.221, 0]], "relaxed_in": "r²SCAN", "starting_structure": "a calculated one from the Alexandria database"}, "values": {"band_gap_eV": 2.6, "gap_type": "indirect", "least_direct_gap_eV": 2.63, "band_gap_with_spin_orbit_eV": null, "sizes_of_the_largest_moments_within_atomic_spheres_μB": {"Pt": 0.46}}, "ground_state": {"method": "r²SCAN", "program": "dft", "energy_above_hull_meV_per_atom": 68, "band_gap_eV": 1.11, "magnetic_order": "antiferromagnetic"}, "notes_on_the_results": {"notes": ["The remaining notes are on the crystal's structure and ground state.", "The ground state leaves out spin–orbit coupling, which is strong on Pt, and can change or remove the moments, and with them the order and any gap."]}, "run_times": {"this_property": ["HSE06 single point with band energies (16 atoms, 36 k-points, bands at 2 k-points, spin-polarised): 44 s on 16 vCPUs (Intel Xeon)."]}}